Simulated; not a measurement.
{"formula": "V5Ge3", "space_group": "I4/mcm", "property": "surface energy and work function", "of": {"face": "(1 1 0)", "terminations": ["2 Ge, with 2 V at 1.03 Å beneath it as cut", "2 V, with Ge at 0.12 Å beneath it as cut"]}, "method": {"name": "r²SCAN on a slab", "program": "dft", "known_error": "In our r²SCAN tests on four faces of Fe and Ni, work functions were 0.25 to 1.0 eV too low, and Fe's mean surface energy matched measurement; other magnets' are untested."}, "notes": ["Those differ slightly, which adds to the error of any difference between the runs, and can by itself fail a check.", "The slab was started in the crystal's magnetic order, and no other was tried at the face.", "The surface stress is rough: in our test on one face of a metal, it went from 0.8 to 1.9 N/m with the mesh and the thickness.", "The moments are sizes, for each element's outermost atoms, however deep those lie. Each is within a sphere whose radius is about 0.4 of its atom's shortest bond, so a change in that bond at the face changes the value by that alone.", "The cut breaks 36.7 V–Ge (2.55 to 2.60 Å) and 24.5 V–V (3.17 to 3.26 Å) bonds per nm², for the two new faces together.", "The slab's two sides differ, so its energy and stress are their means, and any pair of numbers is in the order of the terminations.", "The slab is bare and stoichiometric. A learned potential (PET-OMat) chose its cut and starting positions, from which r²SCAN relaxed it, with its middle held. A reconstruction may have been missed, and no other thickness was tried.", "The remaining notes are on the crystal's structure and ground state.", "r²SCAN can give a metal moments that are too large, or that the real one lacks, and can choose the wrong order."], "caution": "The crystal's structure or ground state is in some doubt; see the notes after the results.", "values": {"mean_surface_energy_J_per_m2": 2.1, "work_function_eV": [4.65, 3.96], "mean_tensile_surface_stress_averaged_over_directions_N_per_m": 1.8, "outer_atoms_move_out_from_slab_middle_A": [{"Ge": 0.0}, {"V": -0.09}], "moment_within_spheres_of_topmost_atoms_μB": [{"V": 1.42}, {"V": {"least": 0.86, "greatest": 1.68}}], "their_moment_within_spheres_in_the_crystal_μB": [{"V": 1.05}, {"V": 1.05}]}, "structure": {"cell": {"a": 9.584, "c": 4.824}, "sites": [["V", "4b", 0, 0.5, 0.25], ["V", "16k", 0.0763, 0.228, 0], ["Ge", "4a", 0, 0, 0.25], ["Ge", "8h", 0.165, 0.665, 0]], "relaxed_in": "r²SCAN", "starting_structure": "a calculated one from the Materials Project", "slab": {"atoms": 32, "thickness_A": 13.6, "surface_cell": {"a": 4.82, "b": 7.19, "gamma": 70.4}}}, "ground_state": {"method": "r²SCAN", "program": "dft", "energy_above_hull_meV_per_atom": 0, "magnetic_order": "antiferromagnetic"}, "notes_on_the_results": {"notes": ["Another cut of this face gives 2.0 J/m².", "The remaining notes are on the crystal's structure and ground state.", "Learned potentials relaxed some other structures of this formula and put them higher, and DFT didn't calculate them, so one may still be lower."]}, "run_times": {"this_property": ["The learned potential PET-OMat, first guess at the structure, which DFT may not use (16 atoms): 11 s on 4 vCPUs (AMD EPYC).", "The learned potential PET-OMat, screening and relaxations of candidate slabs, 4 runs (at most 96 atoms): from 68 s (1 face) to 3.4 min (12 faces) on 16 vCPUs (AMD EPYC), summing to 7.6 min.", "r²SCAN relaxation in a fixed cell, 2 runs (48 atoms, spin-polarised, cell with vacuum): 2.5 min (32 k-points, 5 steps) and 3.2 min (36 k-points, 6 steps) on 16 vCPUs (AMD EPYC).", "r²SCAN single point, 7 runs (spin-polarised): from 1.7 min (16 atoms, 1,024 k-points) to 5.2 min (64 atoms, 48 k-points, cell with vacuum) on 16 vCPUs (AMD EPYC), summing to 22 min.", "r²SCAN relaxation in a fixed cell, 2 runs (spin-polarised, cell with vacuum): 18 min (32 atoms, 64 k-points, 7 steps) and 73 min (64 atoms, 24 k-points, 6 steps) on 16 vCPUs (AMD EPYC).", "r²SCAN single point (32 atoms, 144 k-points, spin-polarised, cell with vacuum): 16 min on 16 vCPUs (AMD EPYC).", "Together these used 38 vCPU-hours.", "These runs were for 4 cuts of its faces together."]}}